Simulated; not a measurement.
{"formula": "Sr3La(CN2)2F5", "space_group": "Cm", "property": "relaxed structure and formation energy", "method": {"name": "r²SCAN", "program": "dft", "known_error": "On oxides and halides in our tests, it missed measured formation enthalpies by 0.07 eV per atom and volumes by 1% on average. Its competing phases and elements may have used any of our builds. Put on one zero, their energies agreed within 0.13 meV per atom in nine of ten, but about one magnetic run in fifty ended in another state."}, "notes": ["The hull is built from a list of measured and predicted phases of these elements, in the same method. Most of those were relaxed by a learned potential and then loosely by DFT, which in a few left the potential's cell as it was.", "A label such as Sr1 counts that element's sites, in the structure's order.", "Our list of phases has no other structure of this formula, so none was compared.", "The gap in r²SCAN is typically 20 to 30% too narrow, by our tests."], "structure": {"cell": {"a": 6.573, "b": 11.541, "c": 6.548, "beta": 119.81}, "sites": [["Sr", "2a", 0, 0, 0], ["Sr", "4b", 0.1735, 0.3418, 0.3314], ["La", "2a", 0.3319, 0, 0.6646], ["C", "4b", 0.1861, 0.2486, 0.8235], ["N", "4b", 0.1132, 0.3363, 0.7015], ["N", "4b", 0.2604, 0.1604, 0.9427], ["F", "2a", 0.4129, 0, 0.3367], ["F", "2a", 0.6592, 0, 0.0682], ["F", "2a", 0.924, 0, 0.5884], ["F", "4b", 0.061, 0.1383, 0.336]], "relaxed_in": "r²SCAN", "before_relaxation": {"source": "a calculated one from the Materials Project", "space_group": "Cm", "cell": {"a": 6.628, "b": 11.545, "c": 6.676, "beta": 119.59}, "sites": [["Sr", "2a", 0, 0, 0], ["Sr", "4b", 0.1716, 0.3372, 0.3266], ["La", "2a", 0.3299, 0, 0.6476], ["C", "4b", 0.1653, 0.2512, 0.8256], ["N", "4b", 0.0858, 0.329, 0.678], ["N", "4b", 0.2444, 0.1734, 0.9712], ["F", "2a", 0.4152, 0, 0.3347], ["F", "2a", 0.6422, 0, 0.0478], ["F", "2a", 0.9287, 0, 0.5968], ["F", "4b", 0.0559, 0.1319, 0.3333]]}}, "values": {"formation_energy_eV_per_atom": -2.594, "energy_above_hull_meV_per_atom": 0, "cohesive_energy_eV_per_atom": 5.8, "band_gap_eV": 4.28, "gap_is_direct": false, "least_direct_gap_eV": 4.4, "density_g_per_cm3": 4.44, "volume_Å3_per_atom": 14.37, "magnetic_order": "none", "dimensions_of_bonding": 3, "is_polar": true, "nearest_neighbours_Å": {"C–N": 1.23, "La–F": 2.44, "Sr–F": 2.47}, "neighbours": {"Sr1": "5 F at 2.48 to 2.58 Å and 4 N (2 at 2.67 and 2 at 2.99 Å)", "Sr2": "5 F at 2.47 to 2.54 Å and 2 N at 2.64 Å [1 more N at 3.39 Å]", "La": "5 F at 2.44 to 2.56 Å and 4 N (2 at 2.57 and 2 at 2.80 Å)", "C": "2 N at 1.23 Å (179° apart)", "N1": "1 C at 1.23 Å, 1 La at 2.57 Å and 2 Sr at 2.64 and 2.99 Å", "N2": "1 C at 1.23 Å, 2 Sr at 2.64 and 2.67 Å and 1 La at 2.80 Å", "F1, F2 and F3": "1 La at 2.44 to 2.47 Å and 3 Sr at 2.47 to 2.52 Å", "F4": "3 Sr (1 at 2.47, 1 at 2.54 and 1 at 2.58 Å) and 1 La at 2.56 Å"}, "shortest_distances_of_other_pairs_Å": {"Sr–Sr": 3.65, "Sr–La": 3.78}, "lowest_mixture_of_other_formulas": [{"formula": "SrF2", "space_group": "Fm-3m", "share_of_atoms": 0.4, "formation_energy_eV_per_atom": -4.24, "structure_is_from": "the Materials Project"}, {"formula": "La(CN2)F", "space_group": "Cmcm", "share_of_atoms": 0.333, "formation_energy_eV_per_atom": -1.896, "structure_is_from": "the Materials Project"}, {"formula": "SrCN2", "space_group": "Pnma", "share_of_atoms": 0.267, "formation_energy_eV_per_atom": -0.982, "structure_is_from": "the Materials Project"}], "energy_above_that_mixture_meV_per_atom": -4}, "notes_on_the_results": {"notes": ["DFT reaches this structure both by itself and after a learned potential has taken the relaxation's first steps. No distortion of lower symmetry was looked for, except any that an order of spins or orbitals brings, so the crystal may be unstable against one.", "Through its 4 N and 5 F, Sr1 shares faces with 3 La, edges with 6 Sr, and corners with 2 Sr. Through its 2 N and 5 F, Sr2 shares a face with 1 Sr, edges with 3 Sr and 3 La, and corners with 3 Sr and 1 La. Through its 4 N and 5 F, La shares faces with 3 Sr, edges with 6 Sr, and corners with 2 Sr. That count leaves out C.", "The formation energy is relative to fcc Sr (ferromagnetic in r²SCAN, unlike the real metal; the moments lower that metal by about 8 meV per Sr atom), double hcp La, graphite, N₂ molecules and F₂ molecules.", "No moments survive from a start with parallel spins.", "The band gap is indirect, from the zone-boundary point k = (0, 1, 0.5) to the zone-boundary point k = (0, 1, 0). The least direct gap lies at the zone-boundary point k = (0, 1, 0.5). Here k is in the reciprocal axes of the conventional cell."]}, "run_times": {"relaxation_and_ground_state": ["The learned potential PET-MAD, first guess at the structure, which DFT may not use (15 atoms): 15 s on 4 vCPUs (Intel Xeon).", "r²SCAN single point, 3 runs (15 atoms): from 14 s (48 k-points, spin-polarised) to 46 s (192 k-points) on 4 vCPUs (Intel Xeon 6975P-C), summing to 88 s.", "r²SCAN relaxation (15 atoms, 48 k-points, 5 steps): 8 s on 16 vCPUs (AMD EPYC).", "r²SCAN relaxation (15 atoms, 3×3×3 k-mesh, 7 steps): 13 s on 4 vCPUs (AMD EPYC 9R45).", "r²SCAN single point with band energies, 3 runs (15 atoms, 48 k-points): from 24 s (bands at 98 k-points) to 37 s (bands at 29 k-points) on 4 vCPUs (Intel Xeon), summing to 87 s.", "Together these used 16 vCPU-minutes."]}}